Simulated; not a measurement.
{"formula": "Li4GeS4", "space_group": "Pnma", "property": "relaxed structure and formation energy", "method": {"name": "r²SCAN", "program": "dft", "known_error": "On compounds other than oxides and halides in our tests, it missed measured formation enthalpies by 0.06 eV per atom and volumes by 1.6% on average. Its competing phases and elements may have used any of our builds. Put on one zero, their energies agreed within 0.13 meV per atom in nine of ten, but about one magnetic run in fifty ended in another state."}, "notes": ["A learned potential took the relaxation's first steps, and DFT finished it. No distortion of lower symmetry was looked for, except any that an order of spins or orbitals brings, so the crystal may be unstable against one.", "The hull is built from a list of measured and predicted phases of these elements, in the same method. Most of those were relaxed by a learned potential and then loosely by DFT, which in a few left the potential's cell as it was.", "A label such as Li1 counts that element's sites, in the structure's order.", "The formation energy is relative to bcc Li, diamond Ge and orthorhombic S₈.", "The gap in r²SCAN is typically 20 to 30% too narrow, by our tests."], "structure": {"cell": {"a": 14.056, "b": 7.744, "c": 6.172}, "sites": [["Li", "4a", 0, 0, 0], ["Li", "4c", 0.0874, 0.25, 0.3724], ["Li", "8d", 0.1778, 0.5012, 0.8135], ["Ge", "4c", 0.4112, 0.25, 0.851], ["S", "4c", 0.0621, 0.25, 0.7684], ["S", "4c", 0.414, 0.25, 0.2091], ["S", "8d", 0.1563, 0.5141, 0.2186]], "relaxed_in": "r²SCAN", "before_relaxation": {"source": "a measured one from the Crystallography Open Database", "space_group": "Pnma", "cell": {"a": 14.034, "b": 7.755, "c": 6.15}, "sites": [["Li", "4a", 0, 0, 0], ["Li", "4c", 0.0873, 0.25, 0.3685], ["Li", "8d", 0.1768, 0.5027, 0.8003], ["Ge", "4c", 0.4108, 0.25, 0.8506], ["S", "4c", 0.061, 0.25, 0.7685], ["S", "4c", 0.4129, 0.25, 0.2034], ["S", "8d", 0.1572, 0.5149, 0.2242]]}}, "values": {"formation_energy_eV_per_atom": -1.211, "energy_above_hull_meV_per_atom": 0, "cohesive_energy_eV_per_atom": 3.66, "band_gap_eV": 2.97, "gap_is_direct": false, "least_direct_gap_eV": 3.04, "density_g_per_cm3": 2.26, "volume_Å3_per_atom": 18.66, "magnetic_order": "none", "dimensions_of_bonding": 3, "is_polar": false, "nearest_neighbours_Å": {"Ge–S": 2.21, "Li–S": 2.41}, "neighbours": {"Li1": "6 S (2 at 2.56, 2 at 2.58 and 2 at 2.90 Å) and 2 Li at 2.75 Å [LiS₆ octahedron, uneven bonds, angles 87 to 93°]", "Li2 and Li3": "4 S at 2.41 to 2.55 Å [LiS₄, with angles of 93 to 124°]", "Ge": "4 S (3 at 2.21 and 1 at 2.25 Å) [GeS₄ tetrahedron]", "S1": "1 Ge at 2.25 Å and 5 Li (1 at 2.47, 2 at 2.55 and 2 at 2.56 Å)", "S2": "1 Ge at 2.21 Å and 5 Li (2 at 2.41, 1 at 2.49 and 2 at 2.90 Å)", "S3": "1 Ge at 2.21 Å and 4 Li at 2.41 to 2.58 Å"}, "shortest_distances_of_other_pairs_Å": {"Li–Ge": 3.01}, "lowest_mixture_of_other_formulas": [{"formula": "Li2GeS3", "space_group": "Cmc2_1", "share_of_atoms": 0.667, "formation_energy_eV_per_atom": -1.029, "structure_is_by_analogy": true}, {"formula": "Li2S", "space_group": "Fm-3m", "share_of_atoms": 0.333, "formation_energy_eV_per_atom": -1.511, "structure_is_from": "the Materials Project"}], "energy_above_that_mixture_meV_per_atom": -22}, "measured": ["Measured at an unlisted temperature: a = 14.034 Å, b = 7.755 Å and c = 6.150 Å (Solid State Ionics 154, 789, 2002; COD 1531922). The relaxed volume is 0.4% larger. In the measured cell, the relaxed fractional coordinates put every atom within 0.09 Å of its measured place.", "Measured: band gap 4.13 eV (orthorhombic).", "Measured: density 2.248 g/cm³ (orthorhombic, X-ray density).", "Measured: density 2.255 g/cm³ (orthorhombic, calculated from X-ray cell).", "Measured: volume 18.59 Å³/atom (diffraction)."], "notes_on_the_results": {"notes": ["Through its 6 S, Li1 shares faces with 2 Li, edges with 4 Li and 2 Ge, and corners with 8 Li (Li–S–Li 126 to 162°) and 2 Ge. Through its 4 S, Li2 shares edges with 2 Li and 1 Ge, and corners with 10 Li (Li–S–Li 91 to 127°) and 2 Ge. Through its 4 S, Li3 shares a face with 1 Li, and corners with 11 Li (Li–S–Li 91 to 162°) and 4 Ge. Through its 4 S, Ge shares edges with 3 Li, and corners with 12 Li.", "Another structure of this formula, one from the Materials Project in space group P2_12_12_1, is level with the crystal, and has nearly the same volume.", "The relaxed crystal is itself among the listed phases, one from the Materials Project, and the Materials Project or the COD lists a sample in its space group.", "No moments survive from a start with parallel spins.", "The band gap is indirect, from Γ to a point near k = (0, 0, 0.33). The least direct gap lies at Γ. Here k is in the reciprocal axes of the conventional cell."]}, "run_times": {"relaxation_and_ground_state": ["The learned potential PET-MAD, first guess at the structure, which DFT may not use (36 atoms): 14 s on 4 vCPUs (Intel Xeon).", "r²SCAN single point, 2 runs (36 atoms): 11 s (18 k-points, spin-polarised) and 11 s (60 k-points) on 16 vCPUs (AMD EPYC).", "r²SCAN relaxation (36 atoms, 18 k-points, 5 steps): 12 s on 16 vCPUs (AMD EPYC).", "r²SCAN single point with band energies, 3 runs (36 atoms, 18 k-points): from 11 s (bands at 7 k-points) to 21 s (bands at 36 k-points) on 16 vCPUs (AMD EPYC), summing to 45 s.", "Together these used 22 vCPU-minutes."]}}